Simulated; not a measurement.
{"property": "XPS core-level shifts at a defect", "host": "zinc-blende GaP", "formula": "GaP", "space_group": "F-43m", "defect": "Cd on a site of Ga next to a vacancy of P", "symbol": "Cd_Ga–v_P(0)", "charge": 0, "series": ["Core-level shifts of Cd in zinc-blende GaP", "Core-level shifts of the host's atoms around a guest on a site of Ga next to a vacancy of P in zinc-blende GaP"], "method": "Every value is calculated by DFT, and not measured, in the plane-wave PAW program VASP 6.6.1. The cell has 216 sites, on a lattice from r²SCAN in our DFT code, with one mean-value k-point, a cutoff of 410 eV, a finer grid for the density than usual and the PAW files Cd, Ga_GW and P_GW. The Ga that gets a hole has Ga_d_GW instead, whose d shell is in the valence, both with the hole and without, but not in the relaxation or the table of atoms. The start is the lowest state of this charge in an earlier search of many sites, shapes and spins, in r²SCAN and HSE06. Its relaxation is in the meta-GGA r²SCAN, as a closed shell. That state's bonds, charges and core levels are used to choose at most three atoms, within 5.5 Å of the defect. On that structure, r²SCAN, the screened hybrid HSE06 and the GGA PBEsol give each one's binding energy as the difference of two total energies (ΔSCF), without and with a whole core hole. Its electron leaves the cell, the valence electrons relax, and the atoms and the other core electrons are held. The hole has no spin, and there is no spin–orbit coupling. Such an energy holds a constant of the PAW file, so only its shift is given, from a reference in the same supercell. Our own code aligns each cell with the perfect one by its far atoms' core levels, and takes out the potential of a charged defect's images, as Kumagai and Oba's point charges (Phys. Rev. B 89, 195205) in the crystal's calculated static permittivity. Bader charges are from critic2, with the smooth valence density summed in the whole density's basins, so they can differ from all-electron ones. The warm-ups start from neutral atoms' density, which in a charged cell draws a harmless warning from VASP's mixer (BRMIX).", "definitions": "A positive shift is to a higher binding energy. It's that between two peaks of one sample, with one Fermi level, in the limit of few defects. A defect that moves the Fermi level also moves all the peaks together, which isn't counted. A charged defect's own potential is counted, with no screening by free carriers or by a nearby defect of the other sign. The initial-state part is from the Kohn–Sham core level in the ground state, and the screening part is the rest, which is negative where the electrons screen the hole better than at the reference. The final state is the one that an SCF with a closed shell reached, and there are no satellites, widths or intensities. Few atoms lie beside a dilute defect, so a shift doesn't show that its peak could be seen. A small v is a vacancy.", "lab_check": "This method missed its lab check, whose mark was a mean miss of 25%. On 36 shifts of a host's atom with one or two known bonds changed, r²SCAN's mean miss was 0.63 eV, or 56% of the measured shifts' mean size (59% in HSE06 and 52% in PBEsol). Of the 34 that were measured at 0.3 eV or more, it gave 33 the right sign and 1 almost no shift, but it gave the smaller shift of Si–H in silicon the wrong sign. All are lines of O, C, Si, Ge or As, so no metal's line was checked, and none was measured at a lone defect in a bulk crystal. They are of the same bond at a surface, at an interface or in a film, where its strain, screening and charge differ. Our shift was too large in 13 of the 14 where our defect was charged (mostly O–H), and too small in 15 of the 22 where it was neutral. On 6 shifts between two forms of a guest, mostly in heavily doped or implanted samples, r²SCAN's mean miss was 2.55 eV (89%), with every sign right. Most of that miss is from two shifts in SiO₂ between forms of opposite charge, which it made about 2.5 times too large.", "known_error": "In our tests in r²SCAN, a cell about twice as large moved 35 shifts at 16 charged defects by a mean 0.02 eV (1.5% of their mean size) and at most 0.08, and 12 shifts at 6 neutral ones by a mean 0.04 eV (6%) and at most 0.15, at a deep defect in silicon. A cutoff of 600 eV with harder PAW files for the light elements moved 20 shifts by a mean 0.01 eV (0.7%). Like atoms' core levels in the perfect cells differ by up to 0.04 eV, and mostly by under 0.01, so a shift of under 0.1 eV means little. Searching 61 defects again, with three times the random moves, found a lower state at 7 of their 183 stable charges (4%).", "notes": ["With one k-point, atoms that should be alike beside a deep defect in silicon can differ in their places and shifts, and the most shifted of them is the one given. This host has shown the same error.", "In our tests on a few gas molecules, the frozen core of this PAW file for P made P 2p shifts about 8% larger than all-electron ΔSCF's in PySCF."], "lines": [{"line": "Cd 3d", "atom": "Cd1", "which": "the defect's own Cd", "neighbours_in_r²SCAN": "3 P at 2.65 to 2.66 Å and 3 Ga at 3.12 to 3.28 Å", "Bader_charge_in_r²SCAN_e": 0.37, "against": "the line of Cd_Ga(-1) in the same crystal", "shift_eV": {"r²SCAN": 0.73, "HSE06": 0.75, "PBEsol": 0.6}, "agreement_between_methods": "The three methods agree on the sign. They span 0.15 eV, or 22% of their mean size.", "parts_in_r²SCAN_eV": {"initial_state": 0.76, "screening": -0.03}, "alignment_and_images_included_in_r²SCAN_eV": 0.15, "reference_sites_in_r²SCAN": [{"neighbours": "4 P at 2.49 Å", "Bader_charge_e": 0.57}]}, {"line": "P 2p", "atom": "P5", "which": "the P whose bonds the defect changes most, or one of several such, which is on or near a site of its own, 2.6 Å from the nearest part of the defect", "neighbours_in_r²SCAN": "3 Ga at 2.33 to 2.36 Å and 1 Cd at 2.65 Å", "Bader_charge_in_r²SCAN_e": -0.79, "against": "the line of P in the perfect crystal", "shift_eV": {"r²SCAN": -0.51, "HSE06": -0.52, "PBEsol": -0.45}, "agreement_between_methods": "The three methods agree on the sign. They span 0.07 eV, or 14% of their mean size.", "parts_in_r²SCAN_eV": {"initial_state": -0.42, "screening": -0.09}, "alignment_and_images_included_in_r²SCAN_eV": -0.07, "reference_sites_in_r²SCAN": [{"neighbours": "4 Ga at 2.36 Å", "Bader_charge_e": -0.8}]}, {"line": "Ga 2p", "atom": "Ga2", "which": "the Ga whose bonds the defect changes most, or one of several such, which is on or near a site of its own, 2.3 Å from the nearest part of the defect", "neighbours_in_r²SCAN": "3 P at 2.36 to 2.37 Å and 1 Cd at 3.12 Å", "Bader_charge_in_r²SCAN_e": 0.61, "against": "the line of Ga in the perfect crystal", "note": "With the hole the far atoms feel only part of the charge that they do of a hole in the perfect crystal (70% in r²SCAN and 68% in PBEsol). So some charge may have fallen towards that hole, or another final state may lie close by, and this shift is less sure.", "shift_eV": {"r²SCAN": 0.03, "HSE06": 0.12, "PBEsol": 0.01}, "agreement_between_methods": "The three methods don't settle the sign, as at least one is within 0.1 eV of zero. They span 0.11 eV.", "parts_in_r²SCAN_eV": {"initial_state": 0.27, "screening": -0.24}, "alignment_and_images_included_in_r²SCAN_eV": -0.07, "reference_sites_in_r²SCAN": [{"neighbours": "4 P at 2.36 Å", "Bader_charge_e": 0.8}]}], "structure_in_r²SCAN": {"shape": "One Cd lies 0.81 Å from a 4-fold site of Ga, with 3 P at 2.65 to 2.66 Å and 3 Ga at 3.12 to 3.28 Å. A 4-fold site of P is empty, 1.55 Å from the Cd.", "largest_force_eV_per_Å": 0.02, "triplet_above_the_closed_shell_at_this_structure_and_k_point_eV": 1.43, "references": {"Cd_Ga(-1)": "One Cd lies on a 4-fold site of Ga, with 4 P at 2.49 Å."}, "primitive_cell_Å": ["2.7260 -2.7260 0.0000", "-2.7260 0.0000 -2.7260", "2.7260 2.7260 0.0000"], "supercell_matrix": [[-3, -6, -3], [-3, 0, 3], [-3, 0, -3]], "nearest_image_Å": 16.4}, "run_times": ["r²SCAN relaxation in VASP, with core levels and a triplet's single point, 2 runs (215 to 216 atoms): 1,177 to 2,145 s each on 16 vCPUs (AMD EPYC).", "r²SCAN relaxation of the perfect cell in VASP, with core levels (216 atoms): 505 s on 16 vCPUs (AMD EPYC).", "r²SCAN single point in VASP, and its Bader charges in critic2, 3 runs (215 to 216 atoms): 687 to 869 s each on 16 vCPUs (AMD EPYC, Intel Xeon).", "r²SCAN single points without a core hole and with each, in VASP, from a semilocal warm-up, 5 runs (215 to 216 atoms): 749 to 4,726 s each on 16 vCPUs (AMD EPYC, Intel Xeon).", "HSE06 single point without a core hole, in VASP, from a semilocal warm-up, 5 runs (215 to 216 atoms): 1,287 to 2,144 s each on 16 vCPUs (AMD EPYC).", "HSE06 single point with a core hole, in VASP, from a semilocal warm-up, 6 runs (215 to 216 atoms): 1,322 to 2,580 s each on 16 vCPUs (AMD EPYC, Intel Xeon).", "PBEsol single points without a core hole and with each, in VASP, from a semilocal warm-up, 5 runs (215 to 216 atoms): 366 to 973 s each on 16 vCPUs (AMD EPYC, Intel Xeon).", "PBEsol single point without a core hole, in VASP, from a semilocal warm-up (216 atoms): 176 s on 16 vCPUs (Intel Xeon)."]}